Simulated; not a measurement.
{"formula": "Rb3Y3PuO8", "space_group": "R-3m", "property": "relaxed structure and formation energy", "method": {"name": "r²SCAN", "program": "dft", "known_error": "On compounds of Pa to Cm in our tests, with or without rVV10, it missed over 50 measured formation enthalpies by 0.07 to 0.08 eV per atom and 147 volumes by 2.2% on average."}, "notes": ["A learned potential took the relaxation's first steps, and DFT finished it. No distortion of lower symmetry was looked for, except any that an order of spins or orbitals brings, so the crystal may be unstable against one.", "The values with spin–orbit coupling rest on a further run, with no atom moved and the spins started along c. All the others leave it out. With Pa to Cm we haven't tested the coupling's effect on the formation energy against measurement, and it can differ much between functionals and between programs.", "The hull is built from a list of measured and predicted phases of these elements, in the same method. Most of those were relaxed by a learned potential and then loosely by DFT, which in a few left the potential's cell as it was.", "In our tests the cohesive energies of 22 transition metals missed by 0.4 eV per atom on average, and a compound carries its elements' errors in proportion.", "In our tests the cohesive energies of Th to Cm missed by up to 1 eV per atom.", "The density takes Pu's mass number as 244.", "A label such as O1 counts that element's sites, in the structure's order.", "The formation energy is relative to bcc Rb, hcp Y (ferromagnetic in r²SCAN, unlike the real metal; the moments lower that metal by about 40 meV per Y atom), distorted δ-Pu (not its usual form, antiferromagnetic in r²SCAN, unlike the real metal) and O₂ molecules.", "Our list of phases has no other structure of this formula, so none was compared.", "A partly filled 5f shell has several states in r²SCAN, and a calculation can end in one that is up to 0.1 eV per atom above the lowest, with another gap and another ranking of the magnetic orders.", "The moments on plutonium are the spins alone, without the orbital moment, which opposes the spin and is usually as large or larger. The real moments on plutonium, and their order, may be quite different, or they may vanish.", "Plutonium has no stable isotope, so this crystal is radioactive.", "With spin–orbit coupling a gap in r²SCAN is usually too narrow, so it needn't be nearer the real one than the gap without.", "r²SCAN can choose the wrong magnetic order, or give one to a crystal that really has none."], "caution": "Some of these results are doubtful; see the notes after them.", "values": {"formation_energy_eV_per_atom": -3.052, "energy_above_hull_meV_per_atom": 29, "cohesive_energy_eV_per_atom": 5.76, "band_gap_eV": 1.26, "gap_is_direct": false, "least_direct_gap_eV": 1.33, "density_g_per_cm3": 5.39, "volume_Å3_per_atom": 18.38, "magnetic_order": "ferromagnetic", "kind_of_order_is_decided_in_this_method": false, "net_moment_μB_per_formula_unit": 4.0, "formation_energy_with_spin_orbit_eV_per_atom": -3.06, "band_gap_with_spin_orbit_eV": 0.96, "dimensions_of_bonding": 3, "is_polar": false, "nearest_neighbours_Å": {"Pu–O": 2.24, "Y–O": 2.3, "Rb–O": 2.96}, "neighbours": {"Rb": "6 O at 2.96 Å", "Y": "6 O (2 at 2.30 and 4 at 2.31 Å) [YO₆ octahedron, angles 79 to 101°]", "Pu": "6 O at 2.24 Å [PuO₆ octahedron, angles 82 to 98°]", "O1": "3 Y at 2.30 Å and 3 Rb at 2.96 Å", "O2": "1 Pu at 2.24 Å, 2 Y at 2.31 Å and 2 Rb at 2.96 Å"}, "shortest_distances_of_other_pairs_Å": {"Rb–Rb": 3.48, "Y–Y": 3.48, "Y–Pu": 3.48, "Rb–Y": 3.86, "Rb–Pu": 3.86}, "lowest_mixture_of_other_formulas": [{"formula": "RbYO2", "space_group": "P6_3/mmc", "share_of_atoms": 0.8, "formation_energy_eV_per_atom": -2.957, "structure_is_by_analogy": true}, {"formula": "PuO2", "space_group": "Fm-3m", "share_of_atoms": 0.2, "formation_energy_eV_per_atom": -3.581, "structure_is_from": "the Materials Project"}], "energy_above_that_mixture_meV_per_atom": 29}, "structure": {"cell": {"a": 6.953, "c": 19.758}, "sites": [["Rb", "9d", 0.5, 0, 0.5], ["Y", "9e", 0.5, 0, 0], ["Pu", "3a", 0, 0, 0], ["O", "6c", 0, 0, 0.2765], ["O", "18h", 0.1623, 0.8377, 0.0555]], "relaxed_in": "r²SCAN", "before_relaxation": {"source": "a calculated one from the Alexandria database", "space_group": "R-3m", "cell": {"a": 7, "c": 19.953}, "sites": [["Rb", "9d", 0.5, 0, 0.5], ["Y", "9e", 0.5, 0, 0], ["Pu", "3a", 0, 0, 0], ["O", "6c", 0, 0, 0.2765], ["O", "18h", 0.1611, 0.8389, 0.0556]]}}, "notes_on_the_results": {"notes": ["Through its 6 O, Y shares edges with 4 Y and 2 Pu. Through its 6 O, Pu shares edges with 6 Y. That count leaves out Rb.", "The magnetic order is undecided, since the lowest states are too close to rank with confidence.", "The gap depends on the order: in r²SCAN and on the same k-points, another state, with opposed spins and no net moment, has a gap that is 0.11 eV wider.", "The band gap is indirect, from Γ to the zone-boundary point k = (0.5, 0, 0.5). Both edges of the gap belong to the majority spin. The least direct gap within one spin lies at the zone-boundary point k = (0, 0.5, 1). r²SCAN puts the filled 5f levels of plutonium too high and the empty ones too low, so the real gap may be much wider than r²SCAN's, as it was by 1.5 to 2 eV in our tests of three dioxides. Here k is in the reciprocal axes of the conventional cell.", "A run with spin–orbit coupling can settle in several states, so it was started both afresh and from the saved density of a run without the coupling. The start from the density gives the values with the coupling, since it ended 60 meV per Pu atom below the fresh start, which had a gap of 1.29 eV. These starts can't rule out a still lower state. Each run that read the density was on the DFT code, and its time includes a repeat of the run that saved it."]}, "run_times": {"relaxation_and_ground_state": ["The learned potential PET-OMat, first guess at the structure, which DFT may not use (15 atoms): 7 s on 4 vCPUs (AMD EPYC).", "r²SCAN single point, 5 runs (spin-polarised): from 69 s (15 atoms, 32 k-points, light settings) to 1.9 min (15 atoms, 36 k-points, light settings) on 4 vCPUs (Intel Xeon), summing to 7.2 min.", "r²SCAN single point, 7 runs (spin-polarised): from 28 s to 4.0 min (both of those: 30 atoms, 72 k-points) on 16 vCPUs, summing to 8.6 min.", "r²SCAN relaxation, 2 runs (spin-polarised): 25 s (15 atoms, 50 k-points, 6 steps) and 4.8 min (30 atoms, 24 k-points, 8 steps) on 16 vCPUs.", "r²SCAN single point with band energies, 2 runs (15 atoms, 135 k-points, spin-polarised): 79 s (bands at 60 k-points) and 92 s (bands at 79 k-points) on 16 vCPUs (Intel Xeon).", "r²SCAN single point with band energies (15 atoms, 24 k-points, bands at 13 k-points, spin-polarised): 1.7 min on 4 vCPUs (Intel Xeon).", "r²SCAN+SOC single point with band energies (15 atoms, 24 k-points, bands at 13 k-points): 2.0 min on 16 vCPUs (Intel Xeon).", "r²SCAN+SOC single point with band energies, 2 runs (15 atoms, 24 k-points): 8.1 min (bands at 13 k-points) and 46 min (with a search for the band edges over many further k-points) on 4 vCPUs (Intel Xeon).", "Together these used 9.2 vCPU-hours."]}}